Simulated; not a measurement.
{"formula": "TiFeP", "space_group": "P-62m", "property": "magnetic ordering temperature, exchange couplings and magnons", "method": {"name": "r²SCAN linear response, with a classical Monte Carlo", "program": "The DFT code and UppASD 6.0.2"}, "notes": ["The spins are turned slightly, with all the electrons free to relax, and the energy is mapped on E = −Σ J e·e over pairs of unit vectors, so a positive J favours parallel spins.", "The model leaves out anisotropy, which can hold a collinear order against a small gain.", "The Curie–Weiss temperature is much rougher than an ordering temperature, and can have the wrong sign where couplings compete.", "A coupling's neighbours are the number of such pairs that an atom of its first site has, on average.", "The remaining notes are on the crystal's structure and ground state.", "r²SCAN can give a metal moments that are too large, or that the real one lacks, and can choose the wrong order."], "caution": "Some of these results are doubtful; see the notes after them.", "values": {"neel_temperature_K": null, "mean_field_temperature_K": null, "curie_weiss_temperature_K": 83, "model_keeps_the_order": false, "magnon_bandwidth_meV": null, "mean_spins_with_what_they_induce_μB": {"Fe": 1.72}, "chief_couplings": [{"pair": "Fe–Fe", "distance_Å": 2.72, "neighbours": 0.667, "spins": "parallel", "J_meV": 29.6}, {"pair": "Fe–Fe", "distance_Å": 2.72, "neighbours": 1.33, "spins": "parallel", "J_meV": 13.3}, {"pair": "Fe–Fe", "distance_Å": 3.38, "neighbours": 2, "spins": "parallel", "J_meV": 20.9}, {"pair": "Fe–Fe", "distance_Å": 4.07, "neighbours": 1.33, "spins": "opposed", "J_meV": -9.6}, {"pair": "Fe–Fe", "distance_Å": 4.07, "neighbours": 1.33, "spins": "opposed", "J_meV": -5.6}, {"pair": "Fe–Fe", "distance_Å": 4.07, "neighbours": 1.33, "spins": "parallel", "J_meV": -2.1}, {"pair": "Fe–Fe", "distance_Å": 4.34, "neighbours": 1.33, "spins": "parallel", "J_meV": 10.2}, {"pair": "Fe–Fe", "distance_Å": 4.34, "neighbours": 2.67, "spins": "parallel", "J_meV": 4.8}, {"pair": "Fe–Fe", "distance_Å": 5.29, "neighbours": 8, "spins": "67% opposed", "J_meV": -8.7}, {"pair": "Fe–Fe", "distance_Å": 7.06, "neighbours": 4, "spins": "67% opposed", "J_meV": 2.2}, {"pair": "Fe–Fe", "distance_Å": 7.06, "neighbours": 8, "spins": "67% opposed", "J_meV": -1.3}]}, "structure": {"cell": {"a": 6.195, "c": 3.384}, "sites": [["Ti", "3f", 0.4077, 0, 0], ["Fe", "3g", 0.7463, 0, 0.5], ["P", "1a", 0, 0, 0], ["P", "2d", "1/3", "2/3", 0.5]], "relaxed_in": "r²SCAN", "starting_structure": "a calculated one from the Materials Project"}, "ground_state": {"method": "r²SCAN", "program": "dft", "energy_above_hull_meV_per_atom": 0, "magnetic_order": "antiferromagnetic"}, "notes_on_the_results": {"notes": ["In this calculation it is a metal.", "All of one atom's couplings add up to: Fe +143 meV. In such a sum each counts as positive where it favours this order. The model fades them out between 12 and 24 Å, and each sum is of the faded ones, though the chief couplings are given whole. Pairs that the crystal's symmetry relates have different couplings in this order, which no Heisenberg model on a rigid lattice would give. One cause may be that the order strains the cell, so that the pairs' lengths differ from those listed by up to 0.03 Å. The couplings are therefore averaged, and then add up to: Fe +130 meV. In the model, parallel spins lie 54 meV per spin above this order, with the structure held.", "Cooled in UppASD, the model ends in a spiral or canted state, 6.4 meV per spin below this order. That gain is 9.0% of the cooled state's energy. In that state the Fe–Fe pairs at 5.29 Å that are parallel in this order have a mean cosine of −0.50, and the Fe–Fe pairs at 5.29 Å that are opposed in this order have a mean cosine of −0.50. That is for the averaged couplings. With those that were calculated, a small turn lowers this order's energy.", "In a classical Monte Carlo (UppASD) the cooled state orders at 353 K, against 550 K in mean field. Since that state isn't the collinear order that was calculated, neither of its temperatures is given as a value. Couplings from small turns may not hold so far from the calculated order, so they suggest only that turning some spins would lower it.", "The response is on a k-mesh of 480 points, with a smearing of 0.1 eV.", "A metal's distant couplings converge slowly. In our test on 142 metals of up to 16 atoms, by the force theorem, a k-mesh 1.5 times as fine, with the couplings faded out by 36 Å, changed the mean-field temperature by a median 1%. It changed those stiffnesses and magnon speeds that we would give as values by a median 3%, and one in ten by over 14%, and it reversed the order's stability against small turns in 9 of the metals.", "The remaining notes are on the crystal's structure and ground state.", "An estimate puts this formula's other structure higher. It rests on a stored DFT result in the DFT code's r²SCAN.", "A non-collinear magnetic order, of which none was calculated, is likely to be lower.", "In its magnetic order, a distortion shifts atoms by up to 0.02 Å, which is averaged out in the structure that is given."]}, "run_times": {"this_property": ["r²SCAN single point (18 atoms, 72 k-points, spin-polarised, light settings): 21 s on 4 vCPUs (AMD EPYC).", "r²SCAN single point with exchange couplings (18 atoms, 480 k-points, spin-polarised): 17 min on 16 vCPUs (Intel Xeon).", "UppASD, classical Heisenberg Monte Carlo temperature scan with the model's ground state (6 spins and 4,656 couplings per cell, supercells of some thousands of spins): 8.7 min on 4 vCPUs (AMD EPYC).", "Together these used 5.2 vCPU-hours."]}}